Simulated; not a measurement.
{"formula": "AgAu3", "space_group": "I4/mmm", "property": "optical response and colour of a metal", "method": {"name": "r²SCAN", "program": "dft", "known_error": "In our tests on 21 metals, its reflectance near 633 nm missed the measured one by 4 percentage points in the median, but by 19 to 28 in copper, TiN and AuAl₂, and in an earlier test by 38 in VN."}, "notes": ["The spectrum is that of independent particles, without local fields or spin–orbit coupling. The free electrons' damping isn't calculated, but taken as 0.1 eV. The transitions between bands are smeared by 0.1 eV, and their lifetimes, which would smooth peaks and dips, are left out.", "A reflectance is a flat surface's at normal incidence, and the colour is that of its mirror reflection in daylight. They and ε are means over polarisations. The film is free-standing and has that mean ε, and the sunlight is AM1.5G. The sphere is far smaller than the wavelength, and a value for a range is a mean over photon energy. The dip is the lowest clear local minimum from 390 to 750 nm, and its place is only rough.", "r²SCAN puts the filled d bands of Ag and Au too high, so any transitions from them begin too low, in a true metal by some tenths of an eV.", "The lowest plasmon is taken as the first energy at which ε₁ rises through zero with an ε₂ under 2, or under 5 if that zero is sharp."], "structure": {"cell": {"a": 4.102, "c": 8.299}, "sites": [["Ag", "2a", 0, 0, 0], ["Au", "2b", 0, 0, 0.5], ["Au", "4d", 0, 0.5, 0.25]], "relaxed_in": "r²SCAN", "starting_structure": "a calculated one from the Alexandria database"}, "values": {"unscreened_plasma_energy_of_free_electrons_eV": 8.37, "least_unscreened_plasma_energy_over_polarisations_eV": 8.29, "polarisation_of_plasmon_and_onset": "none, as they are those of the mean ε", "lowest_plasmon_eV": null, "interband_onset_eV": null, "reflectance_percent": {"450 nm": 41, "550 nm": 75, "633 nm": 93, "650 nm": 93}, "permittivity_at_633_nm": {"ε1": -13, "ε2": 2.0}, "dip_in_reflectance": {"wavelength_nm": 420, "reflectance_percent": 40}, "interband_ε2": {"0.5 eV": 48, "0.75 eV": 26, "1 eV": 8.7, "1.25 eV": 4.3, "1.5 eV": 2.4, "2 eV": 1.0, "3 eV": 7.2, "5 eV": 4.5}, "plasmonic_quality_−ε1/ε2_at_633_nm": 6.6, "colour_CIELAB": {"L*": 89, "a*": 9, "b*": 31, "C*": 33}, "sunlight_absorbed_by_an_opaque_piece_percent": 19, "daylight_through_a_10_nm_film_percent": 64, "width_of_hyperbolic_range_eV": 0.0, "absorption_of_a_small_sphere_in_water_um2_per_um3": {"400 to 700 nm": 34, "700 to 1350 nm": 0.82}, "mean_interband_ε2_from_800_to_2500_nm": 17}, "ground_state": {"method": "r²SCAN", "program": "dft", "energy_above_hull_meV_per_atom": 0, "magnetic_order": "none"}, "notes_on_the_results": {"notes": ["The free electrons' plasma energy is 8.37 eV (8.3 across c and 8.5 along c). The mean ε₁ first rises through zero at 5.54 eV, but with an ε₂ of 3.9 that is too damped to count as a plasmon. With such a loss a zero counts only if its width is under a fifth of its energy, and this one's width is more than that energy. The mean ε has no plasmon up to 20 eV.", "Up to 8 eV, the mean ε₂ of the transitions between bands has a local peak of 8.1 at 3.2 eV. It is already over 1 at 0.3 eV, the lowest energy that is looked at, so no onset is given.", "Between 0.5 and 5 eV, a small sphere of it in water absorbs with its most prominent peak at 2.32 eV, where its cross-section for each volume is 75 μm² per μm³ and ε is −4.4 + 3.0i. The sphere's plasmon needs ε₁ near −3.5 and a small ε₂."]}, "run_times": {"this_property": ["r²SCAN single point with independent-particle optics (4 atoms, 864 k-points, 22 empty bands): 5.6 min on 4 vCPUs (AMD EPYC)."]}}